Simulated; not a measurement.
{"series": "Ru in the voids of amorphous Ta–N", "what_changes": "the share of N", "about": "These values are gathered from the members' own records, and the series may have further members that aren't given here. A pair of members is compared in the methods that have both. The methods disagree on it if two put it in opposite orders, each by more than any stated margin, and it's otherwise too close to tell if one is within that margin. Signs are counted likewise. A percentage is null where the mean size is within the margin. Agreement between methods doesn't show that they're right.", "quantities": [{"quantity": "the mean solution energy of an extra atom that was put into a void, against its element, in eV", "methods_and_checks": ["Plane-wave PAW DFT, on paths that a learned potential proposed, in cells of 100 to 120 atoms that learned potentials quenched. The other methods are single points on them, and PBEsol's and RPBE's are scaled to their own volumes. This missed its check. It rests on three loose measurements of Cu's activation energy, with a mark of 25% on average. The last probably includes the energy of solution, and our mean top over the element is 58% under it. We found no value that we could use for amorphous Ta–N, Ta–Si–N, Ti–Si–N, W–N or a carbide. In 32 scored cases in metallic glasses the same barrier was on average 53% off, and too low in all. So these single hops' barriers and rates shouldn't be taken for those of long-range diffusion. No solution energy was checked. Sites differ, so in nitrides and carbides a case's mean solution energy has a standard error of about 0.24 eV (34% of its typical size), and its mean barrier one of 0.23 eV (18%). In other hosts those are 0.16 eV (26%) and 0.18 eV (16%)."], "members": [{"member": "amorphous Ta₄N", "PBEsol": -0.72, "RPBE": -0.74}, {"member": "amorphous Ta₂N", "note": "In 1 of 6 places it took a host atom's site. Its record has doubts on 2 of 6 places.", "r²SCAN": -0.07, "PBEsol": -0.22, "RPBE": -0.05}, {"member": "amorphous TaN", "note": "Its record has doubts on 2 of 6 places.", "PBEsol": 0.58, "RPBE": 0.95}, {"member": "amorphous Ta₄N₅", "note": "Its record has doubts on 2 of 6 places.", "r²SCAN": 0.86, "PBEsol": 0.7, "RPBE": 1.03}]}, {"quantity": "the mean barrier of the lowest single hop that was found from where it came to rest, in eV", "methods_and_checks": ["Plane-wave PAW DFT, on paths that a learned potential proposed, in cells of 100 to 120 atoms that learned potentials quenched. The other methods are single points on them, and PBEsol's and RPBE's are scaled to their own volumes. This missed its check. It rests on three loose measurements of Cu's activation energy, with a mark of 25% on average. The last probably includes the energy of solution, and our mean top over the element is 58% under it. We found no value that we could use for amorphous Ta–N, Ta–Si–N, Ti–Si–N, W–N or a carbide. In 32 scored cases in metallic glasses the same barrier was on average 53% off, and too low in all. So these single hops' barriers and rates shouldn't be taken for those of long-range diffusion. No solution energy was checked. Sites differ, so in nitrides and carbides a case's mean solution energy has a standard error of about 0.24 eV (34% of its typical size), and its mean barrier one of 0.23 eV (18%). In other hosts those are 0.16 eV (26%) and 0.18 eV (16%)."], "members": [{"member": "amorphous Ta₄N", "r²SCAN": 2.13, "PBEsol": 2.07, "RPBE": 1.97}, {"member": "amorphous Ta₂N", "note": "In 1 of 6 places it took a host atom's site. Its record has doubts on 2 of 6 places.", "r²SCAN": 1.44, "PBEsol": 1.5, "RPBE": 1.34}, {"member": "amorphous TaN", "note": "Its record has doubts on 2 of 6 places.", "r²SCAN": 1.61, "PBEsol": 1.69, "RPBE": 1.45}, {"member": "amorphous Ta₄N₅", "note": "Its record has doubts on 2 of 6 places.", "r²SCAN": 1.28, "PBEsol": 1.16, "RPBE": 1.17}], "agreement": {"margin": 0.05, "all methods": {"on_each_member's_sign": {"agree": 4, "disagree": 0}, "on_each_pair's_order": {"agree": 6, "disagree": 0}}, "PBEsol against r²SCAN": {"on_each_member's_sign": {"agree": 4, "disagree": 0}, "on_each_pair's_order": {"agree": 6, "disagree": 0}, "mean_difference": -0.01, "mean_absolute_difference_as_percent_of_the_mean_size": 5.0, "mean_absolute_difference_in_changes_between_members_as_percent_of_their_mean_size": 26.5}, "RPBE against r²SCAN": {"on_each_member's_sign": {"agree": 4, "disagree": 0}, "on_each_pair's_order": {"agree": 6, "disagree": 0}, "mean_difference": -0.133, "mean_absolute_difference_as_percent_of_the_mean_size": 8.2, "mean_absolute_difference_in_changes_between_members_as_percent_of_their_mean_size": 8.5}}}, {"quantity": "the mean energy at that hop's top, against the guest's element, in eV", "methods_and_checks": ["Plane-wave PAW DFT, on paths that a learned potential proposed, in cells of 100 to 120 atoms that learned potentials quenched. The other methods are single points on them, and PBEsol's and RPBE's are scaled to their own volumes. This missed its check. It rests on three loose measurements of Cu's activation energy, with a mark of 25% on average. The last probably includes the energy of solution, and our mean top over the element is 58% under it. We found no value that we could use for amorphous Ta–N, Ta–Si–N, Ti–Si–N, W–N or a carbide. In 32 scored cases in metallic glasses the same barrier was on average 53% off, and too low in all. So these single hops' barriers and rates shouldn't be taken for those of long-range diffusion. No solution energy was checked. Sites differ, so in nitrides and carbides a case's mean solution energy has a standard error of about 0.24 eV (34% of its typical size), and its mean barrier one of 0.23 eV (18%). In other hosts those are 0.16 eV (26%) and 0.18 eV (16%)."], "members": [{"member": "amorphous Ta₄N", "r²SCAN": 1.29, "PBEsol": 1.35, "RPBE": 1.23}, {"member": "amorphous Ta₂N", "note": "In 1 of 6 places it took a host atom's site. Its record has doubts on 2 of 6 places.", "r²SCAN": 1.37, "PBEsol": 1.29, "RPBE": 1.29}, {"member": "amorphous TaN", "note": "Its record has doubts on 2 of 6 places.", "r²SCAN": 2.45, "PBEsol": 2.27, "RPBE": 2.4}, {"member": "amorphous Ta₄N₅", "note": "Its record has doubts on 2 of 6 places.", "r²SCAN": 2.14, "PBEsol": 1.87, "RPBE": 2.2}], "agreement": {"margin": 0.05, "all methods": {"on_each_member's_sign": {"agree": 4, "disagree": 0}, "on_each_pair's_order": {"agree": 5, "disagree": 1}}, "PBEsol against r²SCAN": {"on_each_member's_sign": {"agree": 4, "disagree": 0}, "on_each_pair's_order": {"agree": 5, "disagree": 1}, "mean_difference": -0.118, "mean_absolute_difference_as_percent_of_the_mean_size": 8.1, "mean_absolute_difference_in_changes_between_members_as_percent_of_their_mean_size": 25.6}, "RPBE against r²SCAN": {"on_each_member's_sign": {"agree": 4, "disagree": 0}, "on_each_pair's_order": {"agree": 6, "disagree": 0}, "mean_difference": -0.0325, "mean_absolute_difference_as_percent_of_the_mean_size": 3.4, "mean_absolute_difference_in_changes_between_members_as_percent_of_their_mean_size": 10.1}}}]}